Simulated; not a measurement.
{"formula": "ErRh2Si2", "space_group": "I4/mmm", "property": "surface energy and work function", "of": {"face": "(1 0 1)", "termination": "half a plane of Er, with Rh at 0.93 Å beneath it as cut"}, "method": {"name": "r²SCAN on a slab", "program": "our DFT code", "known_error": "In our r²SCAN tests, work functions were 0.2 eV too low on average and up to 0.7 (37 faces of 16 crystals), and five elements' mean surface energies within 21% of measurement; compounds' are untested."}, "notes": ["The surface stress is rough: in our test on one face of a metal, it went from 0.8 to 1.9 N/m with the mesh and the thickness.", "The cut leaves half of one plane on each side, and a face that ends in a whole plane can have very different values.", "The cut breaks 18.6 Er–Rh (3.19 Å), 18.6 Er–Si (3.09 Å), 9.3 Rh–Rh (2.84 Å) and 9.3 Rh–Si (2.38 Å) bonds per nm², for the two new faces together.", "The slab is bare and stoichiometric. A learned potential (PET-OMat) chose its cut and starting positions, from which r²SCAN relaxed it. A reconstruction may have been missed, and no other thickness was tried.", "The remaining notes are on the crystal's structure and ground state.", "Er is calculated as trivalent, with its 4f electrons held in the core, so their moment and levels are left out. Its PAW file is pslibrary's, regenerated with an added f projector that was set by agreement with VASP."], "structure": {"cell": {"a": 4.022, "c": 9.894}, "sites": [["Er", "2a", 0, 0, 0], ["Rh", "4d", 0, 0.5, 0.25], ["Si", "4e", 0, 0, 0.3785]], "relaxed_in": "r²SCAN", "starting_structure": "a calculated one from the Materials Project", "slab": {"atoms": 40, "thickness_A": 14.9, "surface_cell": {"a": 4.02, "b": 10.68, "gamma": 90.0}}}, "values": {"surface_energy_J_per_m2": 2.14, "work_function_eV": 3.62, "tensile_surface_stress_averaged_over_directions_N_per_m": 0.3, "outer_atoms_move_out_from_slab_middle_A": {"Er": -0.3}}, "ground_state": {"method": "r²SCAN", "program": "our DFT code", "energy_above_hull_meV_per_atom": 0, "magnetic_order_without_4f_moments": "none"}, "notes_on_the_results": {"notes": ["Another cut of this face gives 2.12 J/m², as the mean of its two sides."]}, "run_times": {"this_property": ["The learned potential PET-OMat, first guess at the structure, which DFT may not use (5 atoms): 9 s on 4 vCPUs (AMD EPYC).", "The learned potential PET-OMat, screening and relaxations of candidate slabs, 3 runs (at most 112 atoms): from 36 s (1 face) to 2.3 min (13 faces) on 16 vCPUs (AMD EPYC), summing to 3.5 min.", "Our DFT code, r²SCAN relaxation in a fixed cell (15 atoms, 81 k-points, cell with vacuum, 5 steps): 29 s on 4 vCPUs (Intel Xeon 6975P-C).", "Our DFT code, r²SCAN relaxation in a fixed cell (30 atoms, 45 k-points, cell with vacuum, 5 steps): 31 s on 16 vCPUs (AMD EPYC).", "Our DFT code, r²SCAN single point, 3 runs: from 17 s (5 atoms, 14×14×14 k-mesh) to 57 s (5 atoms, 2,548 k-points) on 4 vCPUs (Intel Xeon 6975P-C), summing to 1.9 min.", "Our DFT code, r²SCAN single point, 2 runs: 4 s (10 atoms, 1,372 k-points) and 4 s (30 atoms, 98 k-points, cell with vacuum) on one H100 GPU.", "Our DFT code, r²SCAN relaxation in a fixed cell, 3 runs (cell with vacuum): from 30 s (20 atoms, 81 k-points, 5 steps) to 50 s (30 atoms, 45 k-points, 6 steps) on 16 vCPUs (AMD EPYC), summing to 2.0 min.", "Our DFT code, r²SCAN single point, 4 runs: from 23 s (10 atoms, 1,512 k-points) to 68 s (40 atoms, 84 k-points, cell with vacuum) on 16 vCPUs (AMD EPYC), summing to 3.2 min.", "Our DFT code, r²SCAN single point (5 atoms, 3,528 k-points): 40 s on 4 vCPUs (AMD EPYC).", "Together these used 2.7 vCPU-hours and 8 s of an H100.", "These runs were for 5 cuts of its faces together."]}}